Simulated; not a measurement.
{"title": "First ligand exchange, on β-Si₃N₄(0001) with 6.0 NH₂ and 6.0 NH per nm²: Ta(NtBu)(NEt₂)₃ binds at N–H and loses NEt₂ as HNEt₂", "sort": "first ligand exchange", "process": "Steps of this sort occur in a precursor's half-cycle of atomic layer deposition. These molecules and this surface are one of many combinations that were calculated for comparison, and need not be a working process.", "equation": "N–H* + Ta(NtBu)(NEt₂)₃ → N–Ta(NtBu)(NEt₂)₂* + HNEt₂", "notation": "A star marks what is bound to the surface. NtBu is tert-butylimido and NEt₂ is diethylamido.", "surface": "β-Si₃N₄(0001) with 6.0 NH₂ and 6.0 NH per nm²", "molecules": ["Ta(NtBu)(NEt₂)₃, (tert-butylimido)tris(diethylamido)tantalum (TBTDET)", "HNEt₂, diethylamine"], "series": [{"series": "on several surfaces: Ta(NtBu)(NEt₂)₃ binds at X–H and loses NEt₂ as HNEt₂", "what_changes": "the surface", "here": "β-Si₃N₄(0001) with 6.0 NH₂ and 6.0 NH per nm²"}, {"series": "on β-Si₃N₄(0001) with 6.0 NH₂ and 6.0 NH per nm²: M(NtBu)(NEt₂)₃ binds at N–H and loses NEt₂ as HNEt₂", "what_changes": "the central atom M", "here": "Ta"}, {"series": "on β-Si₃N₄(0001) with 6.0 NH₂ and 6.0 NH per nm²: Ta(NtBu)L₃ binds at N–H and loses L as HL", "what_changes": "the ligand L", "here": "NEt₂"}], "method": {"slab": "The slab was cut from the bulk crystal, with five atomic planes. Its lowest layers are held at the bulk's places, and their cut bonds are capped with H. Its top was annealed with the learned potential PET-MAD-S 1.6, and r²SCAN+rVV10 then chose among several forms. The cell has r²SCAN+rVV10's own lattice constants. The crystal's own narrow channels run straight through the slab, to its held back. For this record DFT relaxed all but the 60 held atoms of the slab's 159 (Si₄₅N₆₉H₄₅), in a periodic cell of 13.16 by 13.16 Å at 120° (1.50 nm²) that is 30 Å high.", "dft": "Plane-wave PAW DFT in our DFT code, with a cutoff of 510 eV (around which the plane waves fade out), the Γ point alone, Gaussian smearing of 0.01 eV and a dipole correction. Each gas is one molecule in a box, at the same cutoff. Structures were converged on r²SCAN+rVV10's own forces, to 0.03 eV/Å unless a doubt says otherwise, by our optimiser, in which a learned potential only chooses the next point. Each energy is then a single point with a search for lower electronic states, magnetic ones included. The values in HSE06-D3(BJ), rev-vdW-DF2, RPBE and ωB97M-V are such single points on r²SCAN+rVV10's structures, and not those methods' own minima or saddles. RPBE has no dispersion term, so can put a state that dispersion binds, as it does a large adsorbed molecule, far too high.", "search": "Paths were searched with the potential PET-MAD (PET-MAD-S 1.6, learned from r²SCAN without spin), with D3(BJ) added. From 18 choices of reacting atoms it relaxed 224 poses with the bonds half made, tried to climb from 32 of them to saddles, and drove the bonds from 20 other starts, and found 41 paths, repeats included. The choices were of these sorts: at an NH₂ bonded to one Si, with that group's own hydrogen; at an NH bonded to two Si, with that group's own hydrogen; at an NH₂ bonded to one Si, with the proton of a neighbour, an NH bonded to two Si; at an NH bonded to two Si, with the proton of a neighbour, an NH₂ bonded to one Si; at an NH bonded to two Si, with that group's own hydrogen, from a start that also touches an NH₂ bonded to one Si; at an NH₂ bonded to one Si, with that group's own hydrogen, from a start that also touches an NH bonded to two Si; at an NH₂ bonded to one Si, with that group's own hydrogen, from a start that also touches an NH₂ bonded to one Si. A second learned potential made 192 further searches for saddles and relaxed 200 poses of the adsorbed gas. The path that is given began as the second potential's proposal. 8 of the lowest paths were then tried in DFT. The record gives one that runs downhill from the gas if there is one, and otherwise the lowest, preferring those without side reactions. Each saddle has a negative curvature in DFT, and was followed down on both sides. A lower path, or another reaction altogether, may exist. Any barrier between the gas and the path's start wasn't searched for in DFT.", "zero_point_terms": "They are harmonic, from the vibrations of 19 atoms at and around the reacting bonds, with all the others held. Each is for r²SCAN+rVV10's own states, and needn't suit a method whose value is between others. None is given for a value whose free molecule isn't wholly among those atoms.", "warnings": "The optimiser's points go through the program's interface for dynamics, which can warn of a trajectory's energy whenever the search jumps to an unrelated structure. A real change of electronic state at a given structure shows against its single point, and is then listed as a doubt."}, "known_errors": ["This sort of step missed our check against measurements. Against 4 measured apparent activation energies, of silanes with silica's OH and of water with Al–CH₃, with zero-point terms added, r²SCAN+rVV10 was off by 0.27 eV on average (31% of their mean size), and too low in 2. On the same structures the error was 0.26 eV (30%) in HSE06-D3(BJ), 0.28 eV (33%) in rev-vdW-DF2, 0.48 eV (56%) in RPBE. Of 5 differences over 0.3 eV between those cases, r²SCAN+rVV10 had the right sign in 3, and was off by 0.45 eV (55%) on average. One reference was measured in supercritical CO₂, and one is our slope through two measured rates. No barrier of a metal precursor, or on a nitride, was checked. As a rough test of energies, one molecule's ligand exchanges in r²SCAN+rVV10 released this share of a whole cycle's measured heat, which includes the film's condensation: 72% for Al₂O₃.", "In 97 random steps of this kind, searched with one potential, a second search with twice the tries found a path more than 0.1 eV lower, or one with no barrier, in 16, where barriers averaged 0.9 eV. Three slower ones hadn't ended, and neither search can find a mechanism that wasn't among its routes.", "On our structures, mostly of non-metals, VASP's single points repeated 133 of r²SCAN+rVV10's barriers to 0.008 eV on average (1% of their mean size), and 159 reaction energies to 0.012 eV (1%). A finer k-mesh moved such values by under 0.01 eV on average (under 1%), and by 0.17 eV at most.", "Energies are electronic ones, extrapolated to no smearing, with no zero-point, thermal or entropy terms and no spin–orbit coupling. They hold for this slab and coverage, and the slab's size wasn't varied for this case."], "doubts": ["Some of these results are doubtful; see the notes after them."], "reacting_bonds": {"site_and_mechanism": "at an NH₂ bonded to one Si, with that group's own hydrogen, from a start that also touches an NH₂ bonded to one Si (as the search began, since a pair that it drew together doesn't meet on the path)", "bonds_to_form": ["H147–N177", "Ta160–N143"], "bonds_to_break": ["N143–H147"], "pairs_that_the_search_drew_together": ["Ta160–N134"], "bonds_free_to_break_or_stay": ["Ta160–N177"]}, "outcome": "One saddle was found on the path.", "values": [{"quantity": "barrier", "definition": "The energy of the saddle less that of the adsorbed complex. The path itself starts 0.18 eV above the latter, and no barrier between those two was calculated.", "eV": {"r²SCAN+rVV10": 1.37, "HSE06-D3(BJ)": 1.41, "rev-vdW-DF2": 1.45, "RPBE": 2.58, "ωB97M-V": 1.43}, "agreement": "The slab's 4 methods with dispersion span 0.08 eV, or 6% of r²SCAN+rVV10's value.", "zero_point_term_to_add_eV": {"r²SCAN+rVV10": -0.1}}, {"quantity": "saddle's energy from the gas", "definition": "The energy of the saddle less that of the reactants apart. It's negative where the saddle lies below the gas's level.", "eV": {"r²SCAN+rVV10": 0.36, "HSE06-D3(BJ)": 0.35, "rev-vdW-DF2": 0.63, "RPBE": 3.39, "ωB97M-V": 0.31}, "agreement": "The slab's 4 methods with dispersion agree on the sign, and span 0.32 eV, or 89% of r²SCAN+rVV10's value. RPBE, without dispersion, has the same sign as r²SCAN+rVV10."}, {"quantity": "reverse barrier", "definition": "The energy of the saddle less that of the path's end.", "eV": {"r²SCAN+rVV10": 0.56, "HSE06-D3(BJ)": 0.59, "rev-vdW-DF2": 0.5, "RPBE": 0.38, "ωB97M-V": 0.71}, "agreement": "The slab's 4 methods with dispersion span 0.21 eV, or 37% of r²SCAN+rVV10's value.", "zero_point_term_to_add_eV": {"r²SCAN+rVV10": -0.16}}, {"quantity": "largest rise", "definition": "Each method's own largest rise from one state to a later one, between the reactants and the products, among the states that it calculated. In r²SCAN+rVV10 it's from the adsorbed complex to the saddle.", "eV": {"r²SCAN+rVV10": 1.37, "HSE06-D3(BJ)": 1.41, "rev-vdW-DF2": 1.45, "RPBE": 3.39, "ωB97M-V": 1.43}, "agreement": "The slab's 4 methods with dispersion span 0.08 eV, or 6% of r²SCAN+rVV10's value.", "zero_point_term_to_add_eV": {"r²SCAN+rVV10": -0.1}}, {"quantity": "adsorption energy", "definition": "The energy of the adsorbed complex less that of the reactants apart. It's negative where the gas binds, before it reacts. Only places near the reacting sites were searched.", "eV": {"r²SCAN+rVV10": -1.01, "HSE06-D3(BJ)": -1.06, "rev-vdW-DF2": -0.82, "RPBE": 0.81, "ωB97M-V": -1.13}, "agreement": "The slab's 4 methods with dispersion agree on the sign, and span 0.31 eV, or 31% of r²SCAN+rVV10's value. RPBE, without dispersion, has the opposite sign to r²SCAN+rVV10."}, {"quantity": "reaction energy", "definition": "The energy of the products apart less that of the reactants apart. It's negative where the step releases energy. The surface after was relaxed from this path's end, and may not be in its lowest form.", "eV": {"r²SCAN+rVV10": -0.63, "HSE06-D3(BJ)": -0.83, "rev-vdW-DF2": -0.47, "RPBE": 0.58, "ωB97M-V": -0.72}, "agreement": "The slab's 4 methods with dispersion agree on the sign, and span 0.36 eV, or 57% of r²SCAN+rVV10's value. RPBE, without dispersion, has the opposite sign to r²SCAN+rVV10."}, {"quantity": "reaction energy to the lowest product found", "definition": "The same equation's energy, to the lowest product of a separate search over sites and conformers, which a learned potential proposed and DFT relaxed. No path to that product was calculated. This case's series take this value. Its route or site, before it relaxed: at an NH₂ bonded to one Si, with that group's own hydrogen. In it N134 is bonded to H140, Si86 and Ta160; Ta160 is bonded to N165, N207, N177 and N134.", "eV": {"r²SCAN+rVV10": -0.75, "HSE06-D3(BJ)": -0.93, "rev-vdW-DF2": -0.58, "RPBE": 0.59, "ωB97M-V": -0.86}, "agreement": "The slab's 4 methods with dispersion agree on the sign, and span 0.35 eV, or 47% of r²SCAN+rVV10's value. RPBE, without dispersion, has the opposite sign to r²SCAN+rVV10."}, {"quantity": "reaction energy before anything leaves", "definition": "The energy of the path's end less that of the reactants apart.", "eV": {"r²SCAN+rVV10": -0.2, "HSE06-D3(BJ)": -0.24, "rev-vdW-DF2": 0.12, "RPBE": 3.0, "ωB97M-V": -0.41}, "agreement": "The slab's 4 methods with dispersion disagree on the sign, and span 0.53 eV, or 265% of r²SCAN+rVV10's value. RPBE, without dispersion, has the opposite sign to r²SCAN+rVV10."}, {"quantity": "desorption energy of what leaves", "definition": "The energy of the products apart less that of the path's end. It includes the surface's relaxation afterwards, and no barrier to it was searched for.", "eV": {"r²SCAN+rVV10": -0.43, "HSE06-D3(BJ)": -0.59, "rev-vdW-DF2": -0.6, "RPBE": -2.42, "ωB97M-V": -0.32}, "agreement": "The slab's 4 methods with dispersion agree on the sign, and span 0.28 eV, or 65% of r²SCAN+rVV10's value. RPBE, without dispersion, has the same sign as r²SCAN+rVV10."}], "rate_constants": {"about": "log₁₀ of rates in s⁻¹ over one saddle at one site, by harmonic transition-state theory. Each takes its method's energies, and r²SCAN+rVV10's quantum vibrations of the atoms that the zero-point terms cover, with those under 50 cm⁻¹ raised to that. The spread is that of the methods with dispersion. It isn't the whole error, since tunnelling, other paths, anharmonic motion and the other atoms' entropy are left out. None is given where a barrier is too low for the theory, or from a molecule that the method binds by under 3kT. They haven't been checked against measurements, and aren't rates of growth or etching.", "tables": [{"of": "From the adsorbed complex over the saddle. The molecule can desorb instead, so this doesn't rank gases by how readily they react.", "rates": [{"celsius": 100, "log10_per_second": {"r²SCAN+rVV10": -4.5, "HSE06-D3(BJ)": -5.0, "rev-vdW-DF2": -5.6, "RPBE": null, "ωB97M-V": -5.4}, "spread_in_decades": 1.1}, {"celsius": 200, "log10_per_second": {"r²SCAN+rVV10": -0.9, "HSE06-D3(BJ)": -1.3, "rev-vdW-DF2": -1.7, "RPBE": null, "ωB97M-V": -1.5}, "spread_in_decades": 0.8}, {"celsius": 300, "log10_per_second": {"r²SCAN+rVV10": 1.5, "HSE06-D3(BJ)": 1.1, "rev-vdW-DF2": 0.8, "RPBE": null, "ωB97M-V": 0.9}, "spread_in_decades": 0.7}, {"celsius": 400, "log10_per_second": {"r²SCAN+rVV10": 3.2, "HSE06-D3(BJ)": 2.9, "rev-vdW-DF2": 2.6, "RPBE": null, "ωB97M-V": 2.7}, "spread_in_decades": 0.6}]}]}, "states": {"about": "All of these are r²SCAN+rVV10's, unless a key names another method. An atom's number is its place in the cell, and a bonded neighbour is any atom within about 1.3 times the sum of the covalent radii, which at a saddle can be a mere contact. Energies count from the surface before the step, with any arriving gas far away. An imaginary wavenumber is from DFT's curvature along a direction that the optimiser's model gave, so its size is a lower limit. Stiff vibrations are the harmonic ones above 1300 cm⁻¹, of the atoms around the reacting bonds alone. A slab's gap and edges are those of the whole thin slab at its k-points, surface states and underside included, so they aren't the material's own. Where a molecule has no bound empty level, its LUMO is a state of its box. The dipole is the whole cell's, and is positive where its positive end is on top.", "in_order": [{"state": "the surface before the step", "is": "a minimum", "lengths_Å": {"N143–H147": 1.01}, "stiff_vibrations_per_cm": [1532, 1537, 3524, 3525, 3624, 3625], "bonded_neighbours_Å": {"N134": "H140 1.01, H137 1.01, Si86 1.73", "N143": "H149 1.01, H147 1.01, Si89 1.73", "H147": "N143 1.01"}, "bader_charges_e": {"N134": -1.57, "N143": -1.57, "H147": 0.36}, "gap_eV": {"r²SCAN+rVV10": 3.73, "HSE06-D3(BJ)": 4.21}, "band_edges_from_the_vacuum_eV": {"r²SCAN+rVV10": {"highest_filled": -4.25, "lowest_empty": -0.52}, "HSE06-D3(BJ)": {"highest_filled": -4.84, "lowest_empty": -0.63}}, "dipole_e_Å": 0.76}, {"state": "the arriving gas", "is": "a molecule of TaC₁₆H₃₉N₄", "lengths_Å": {"Ta160–N177": 1.98}, "bonded_neighbours_Å": {"Ta160": "N165 1.78, N177 1.98, N192 2.00, N207 2.02", "N177": "C176 1.46, C178 1.46, Ta160 1.98"}, "bader_charges_e": {"Ta160": 2.5, "N177": -1.24}, "homo_lumo_gap_eV": {"r²SCAN+rVV10": 4.31, "HSE06-D3(BJ)": 4.84}}, {"state": "the adsorbed complex", "is": "a minimum off the path, the lowest that was found with the gas whole, which may lie at another site", "energy_eV": -1.01, "lengths_Å": {"Ta160–N177": 2.0, "H170–H158": 2.14, "H201–H155": 2.15}, "bonded_neighbours_Å": {"H155": "N152 1.01", "H158": "N152 1.01", "Ta160": "N165 1.79, N177 2.00, N192 2.01, N207 2.01", "H170": "C163 1.09", "N177": "C176 1.46, C178 1.46, Ta160 2.00", "H201": "C193 1.09"}, "bader_charges_e": {"H155": 0.38, "H158": 0.4, "Ta160": 2.5, "H170": -0.01, "N177": -1.25, "H201": 0.0, "sum over the atoms from the gas": -0.02}, "gap_eV": {"r²SCAN+rVV10": 3.48, "HSE06-D3(BJ)": 3.97}, "dipole_e_Å": 0.85}, {"state": "the path's start", "is": "a minimum", "energy_eV": -0.82, "lengths_Å": {"H147–N177": 2.6, "Ta160–N143": 4.3, "N143–H147": 1.01, "Ta160–N134": 5.33, "Ta160–N177": 2.01}}, {"state": "the saddle", "is": "a saddle", "energy_eV": 0.36, "lengths_Å": {"H147–N177": 1.32, "Ta160–N143": 2.46, "N143–H147": 1.32, "Ta160–N134": 4.32, "Ta160–N177": 2.24}, "angles_deg": {"N143–H147–N177": 152, "Ta160–N177–H147": 75, "H147–N143–Ta160": 67, "N177–Ta160–N143": 66}, "imaginary_wavenumber_per_cm": 1255, "bonded_neighbours_Å": {"N134": "H140 1.01, H137 1.01, Si86 1.72", "N143": "H149 1.02, H147 1.32, Si89 1.76, Ta160 2.46", "H147": "N143 1.32, N177 1.32", "Ta160": "N165 1.79, N192 2.00, N207 2.02, N177 2.24, N143 2.46", "N177": "H147 1.32, C178 1.47, C176 1.49, Ta160 2.24"}, "bader_charges_e": {"N134": -1.58, "N143": -1.73, "H147": 0.46, "Ta160": 2.54, "N177": -1.21}, "gap_eV": {"r²SCAN+rVV10": 3.48, "HSE06-D3(BJ)": 4.08}, "dipole_e_Å": 0.69}, {"state": "the path's end", "is": "a minimum", "energy_eV": -0.2, "lengths_Å": {"H147–N177": 1.02, "Ta160–N143": 2.19, "N143–H147": 2.24, "Ta160–N134": 4.15, "Ta160–N177": 2.51}, "bonded_neighbours_Å": {"N134": "H140 1.01, H137 1.02, Si86 1.72", "N143": "H149 1.02, Si89 1.74, Ta160 2.19", "H147": "N177 1.02", "Ta160": "N165 1.80, N192 2.00, N207 2.05, N143 2.19, N177 2.51", "N177": "H147 1.02, C178 1.47, C176 1.49, Ta160 2.51"}, "bader_charges_e": {"N134": -1.58, "N143": -1.77, "H147": 0.38, "Ta160": 2.55, "N177": -1.09}, "gap_eV": {"r²SCAN+rVV10": 3.51, "HSE06-D3(BJ)": 4.04}, "dipole_e_Å": 0.7}, {"state": "the surface after the step", "is": "a minimum", "lengths_Å": {"Ta160–N143": 2.01, "Ta160–N134": 4.44}, "stiff_vibrations_per_cm": [1544, 3286, 3496, 3636], "bonded_neighbours_Å": {"N134": "H140 1.01, H137 1.01, Si86 1.72", "N143": "H149 1.03, Si89 1.73, Ta160 2.01", "Ta160": "N165 1.80, N192 1.97, N207 2.00, N143 2.01, C191 2.77"}, "bader_charges_e": {"N134": -1.59, "N143": -1.79, "Ta160": 2.52}, "gap_eV": {"r²SCAN+rVV10": 3.59, "HSE06-D3(BJ)": 4.14}, "band_edges_from_the_vacuum_eV": {"r²SCAN+rVV10": {"highest_filled": -4.42, "lowest_empty": -0.83}, "HSE06-D3(BJ)": {"highest_filled": -5.02, "lowest_empty": -0.88}}, "dipole_e_Å": 0.62}, {"state": "the leaving gas", "is": "a molecule of C₄H₁₁N", "lengths_Å": {"H147–N177": 1.02}, "bonded_neighbours_Å": {"H147": "N177 1.02", "N177": "H147 1.02, C178 1.45, C176 1.45"}, "bader_charges_e": {"H147": 0.33, "N177": -1.04}, "homo_lumo_gap_eV": {"r²SCAN+rVV10": 5.15, "HSE06-D3(BJ)": 5.58}}]}, "structures": {"about": "Positions in Å of the reacting groups and the atoms that hold them, with the vacuum along +z. The slab is periodic in its plane, so two bonded atoms may be printed a cell apart. The minima and saddles are r²SCAN+rVV10's.", "the path's start": "Si86 1.53 9.80 13.02; Si89 3.89 11.62 13.02; N134 2.10 8.96 14.42; H137 2.06 9.51 15.26; H140 1.75 8.02 14.57; N143 4.33 12.54 14.41; H147 3.91 12.25 15.28; H149 5.31 12.76 14.52; Ta160 2.95 12.32 18.47; C161 1.11 8.79 18.52; C162 0.52 10.20 18.42; C163 -0.36 10.29 17.17; C164 -0.33 10.49 19.66; N165 1.60 11.16 18.35; H166 1.71 8.56 17.64; H167 0.32 8.04 18.61; H168 1.76 8.71 19.40; H169 -1.15 9.53 17.21; H170 0.23 10.12 16.27; H171 -0.84 11.26 17.08; H172 -0.72 11.51 19.63; H173 0.27 10.39 20.57; H174 -1.17 9.79 19.73; C175 4.86 8.86 17.67; C176 4.35 10.09 16.92; N177 4.51 11.35 17.65; C178 5.90 11.80 17.64; C179 6.24 12.79 18.74; H180 4.30 8.72 18.59; H181 5.92 8.93 17.91; H182 4.73 7.97 17.04; H183 3.29 9.95 16.72; H184 4.85 10.17 15.95; H185 6.14 12.24 16.66; H186 6.56 10.93 17.75; H187 5.66 13.71 18.66; H188 7.30 13.07 18.68; H189 6.05 12.36 19.73; C190 4.10 16.05 17.52; C191 3.69 14.72 16.89; N192 2.55 14.05 17.55; C193 1.29 14.72 17.27; C194 0.11 14.17 18.04; H195 4.94 16.47 16.96; H196 4.39 15.93 18.56; H197 3.29 16.78 17.49; H198 4.55 14.04 16.90; H199 3.46 14.87 15.83; H200 1.39 15.79 17.51; H201 1.07 14.67 16.19; H202 0.29 14.22 19.12; H203 -0.79 14.75 17.82; H204 -0.07 13.13 17.78; C205 2.63 15.08 21.02; C206 3.70 13.99 20.94; N207 3.23 12.71 20.42; C208 2.98 11.71 21.45; C209 1.87 12.07 22.43; H210 3.05 16.00 21.44; H211 1.80 14.77 21.65; H212 2.25 15.30 20.03; H213 4.14 13.83 21.93; H214 4.52 14.37 20.32; H215 2.73 10.77 20.95; H216 3.91 11.52 22.01; H217 1.69 11.24 23.12; H218 2.14 12.94 23.03; H219 0.94 12.29 21.90", "the saddle": "Si86 1.53 9.79 13.01; Si89 3.89 11.59 13.12; N134 2.10 8.99 14.41; H137 2.11 9.58 15.24; H140 1.77 8.05 14.61; N143 4.31 12.21 14.71; H147 4.83 11.27 15.47; H149 5.09 12.85 14.62; Ta160 3.41 12.20 17.00; C161 1.36 8.85 17.89; C162 0.92 10.32 17.75; C163 -0.33 10.37 16.87; C164 0.56 10.82 19.16; N165 1.97 11.14 17.18; H166 1.56 8.40 16.92; H167 0.56 8.28 18.36; H168 2.25 8.77 18.51; H169 -1.10 9.69 17.26; H170 -0.08 10.06 15.85; H171 -0.76 11.37 16.82; H172 0.23 11.85 19.15; H173 1.42 10.74 19.82; H174 -0.24 10.20 19.58; C175 5.29 8.42 17.78; C176 4.65 9.27 16.69; N177 5.04 10.71 16.64; C178 6.42 10.95 17.07; C179 6.81 12.42 17.03; H180 5.11 8.81 18.78; H181 6.37 8.31 17.65; H182 4.86 7.42 17.73; H183 3.58 9.23 16.80; H184 4.87 8.78 15.73; H185 7.12 10.39 16.44; H186 6.56 10.59 18.10; H187 6.69 12.84 16.03; H188 7.86 12.52 17.30; H189 6.23 13.00 17.75; C190 4.21 16.24 17.06; C191 3.98 14.93 16.32; N192 2.85 14.11 16.79; C193 1.59 14.81 16.94; C194 0.58 14.11 17.83; H195 5.20 16.63 16.80; H196 4.16 16.13 18.14; H197 3.49 17.00 16.77; H198 4.90 14.32 16.43; H199 3.90 15.14 15.25; H200 1.78 15.81 17.36; H201 1.11 14.97 15.97; H202 0.99 13.91 18.82; H203 -0.31 14.73 17.93; H204 0.29 13.16 17.39; C205 3.54 14.53 20.22; C206 4.55 13.65 19.49; N207 4.00 12.42 18.92; C208 4.19 11.26 19.78; C209 3.68 11.40 21.22; H210 4.04 15.41 20.64; H211 3.05 13.99 21.04; H212 2.77 14.87 19.53; H213 5.38 13.39 20.17; H214 5.01 14.25 18.70; H215 3.68 10.41 19.31; H216 5.26 11.00 19.83; H217 3.79 10.45 21.74; H218 4.25 12.15 21.77; H219 2.63 11.69 21.24", "the path's end": "Si86 1.52 9.80 13.00; Si89 3.88 11.58 13.15; N134 2.11 8.99 14.41; H137 2.07 9.60 15.22; H140 1.77 8.06 14.59; N143 4.23 12.21 14.74; H147 5.06 10.38 15.72; H149 5.15 12.63 14.73; Ta160 3.43 12.13 16.78; C161 1.25 8.87 17.75; C162 0.88 10.36 17.64; C163 -0.38 10.47 16.78; C164 0.56 10.83 19.06; N165 1.97 11.13 17.05; H166 1.39 8.40 16.77; H167 0.44 8.33 18.26; H168 2.16 8.74 18.34; H169 -1.16 9.80 17.16; H170 -0.16 10.19 15.75; H171 -0.78 11.48 16.77; H172 0.30 11.88 19.10; H173 1.40 10.65 19.73; H174 -0.29 10.26 19.45; C175 4.78 8.09 18.17; C176 4.58 8.74 16.82; N177 4.99 10.17 16.72; C178 6.33 10.39 17.29; C179 6.95 11.68 16.79; H180 4.27 8.61 18.98; H181 5.84 8.01 18.44; H182 4.39 7.07 18.12; H183 3.54 8.70 16.52; H184 5.14 8.17 16.07; H185 6.99 9.55 17.04; H186 6.25 10.40 18.38; H187 6.96 11.71 15.70; H188 7.97 11.78 17.15; H189 6.39 12.55 17.15; C190 4.32 16.17 16.92; C191 4.03 14.85 16.20; N192 2.90 14.06 16.70; C193 1.68 14.81 16.96; C194 0.73 14.12 17.92; H195 5.31 16.52 16.62; H196 4.30 16.07 18.00; H197 3.61 16.94 16.63; H198 4.94 14.24 16.29; H199 3.94 15.05 15.13; H200 1.93 15.80 17.37; H201 1.12 14.99 16.03; H202 1.21 13.90 18.87; H203 -0.14 14.76 18.10; H204 0.38 13.18 17.49; C205 4.08 14.50 19.95; C206 4.91 13.47 19.17; N207 4.18 12.32 18.68; C208 4.10 11.24 19.65; C209 3.49 11.57 21.01; H210 4.69 15.38 20.17; H211 3.71 14.11 20.89; H212 3.23 14.81 19.36; H213 5.75 13.13 19.80; H214 5.38 14.00 18.34; H215 3.51 10.44 19.19; H216 5.10 10.81 19.85; H217 3.32 10.64 21.56; H218 4.16 12.19 21.61; H219 2.54 12.09 20.91"}, "notes_on_the_results": {"doubts": ["The products apart lie below the path's end, so the surface or the molecule has rearranged, and the desorption energy is no plain binding energy."]}, "run_times": ["search for the step's paths with the learned potential PET-MAD and D3(BJ) (219 atoms): 16,097 s on 16 vCPUs (AMD EPYC).", "first guesses at the step's saddles with the learned potential PET-MAD and D3(BJ) (219 atoms): 1,309 s on 16 vCPUs (AMD EPYC).", "searches for saddles and their ends with a learned potential, and not DFT, 3 runs (219 atoms): 46 to 531 s each on one shared H100.", "turning groups about their bonds, with no energies: 8 s on 4 vCPUs (AMD EPYC).", "relaxations with a learned potential, and not DFT, 2 runs (203 to 219 atoms): 37 to 59 s each on one shared H100.", "checks of the proposed structures with the learned potential PET-MAD and D3(BJ), 2 runs (219 atoms): 133 to 799 s each on 8 vCPUs (AMD EPYC).", "r²SCAN+rVV10 relaxation in our DFT code, with the learned potential PET-MAD choosing the steps, 11 runs (159 to 219 atoms): 35 to 182 s each on 16 vCPUs (AMD EPYC, Intel Xeon).", "r²SCAN+rVV10 single point in our DFT code, with a search for lower electronic states, 14 runs (159 to 219 atoms): 53 to 238 s each on 16 vCPUs (AMD EPYC, Intel Xeon).", "r²SCAN+rVV10 relaxation of a molecule in our DFT code, with the learned potential PET-MAD choosing the steps (60 atoms): 490 s on 16 vCPUs (AMD EPYC).", "r²SCAN+rVV10 single point of a molecule in our DFT code, with a search for lower electronic states (60 atoms): 112 s on 16 vCPUs (AMD EPYC).", "r²SCAN+rVV10 search for saddles and their ends in our DFT code, with the learned potential PET-MAD choosing the steps (219 atoms): 3,632 s on 16 vCPUs (Intel Xeon).", "search for the lowest product with the learned potential PET-MAD and D3(BJ) (219 atoms): 1,591 s on 16 vCPUs (AMD EPYC).", "r²SCAN+rVV10 relaxation of a molecule in our DFT code, with the learned potential PET-MAD choosing the steps, 2 runs (16 atoms): 54 to 69 s each on 8 vCPUs (Intel Xeon).", "r²SCAN+rVV10 single point of a molecule in our DFT code, with a search for lower electronic states, 2 runs (16 atoms): 30 to 32 s each on 8 vCPUs (AMD EPYC).", "rev-vdW-DF2 single point in our DFT code, with a search for lower electronic states, 2 runs (159 to 203 atoms): 37 to 79 s each on 16 vCPUs (AMD EPYC, Intel Xeon).", "RPBE single point in our DFT code, with a search for lower electronic states, 2 runs (159 to 203 atoms): 23 to 45 s each on 16 vCPUs (AMD EPYC).", "HSE06-D3(BJ) single point in our DFT code, with a search for lower electronic states (203 atoms): 16 s on one H100.", "ωB97M-V single point in our DFT code, with a search for lower electronic states (203 atoms): 32 s on one H100.", "rev-vdW-DF2 single point of a molecule in our DFT code, with a search for lower electronic states (60 atoms): 48 s on 16 vCPUs (AMD EPYC).", "RPBE single point of a molecule in our DFT code, with a search for lower electronic states (60 atoms): 24 s on 16 vCPUs (AMD EPYC).", "HSE06-D3(BJ) single point of a molecule in our DFT code, with a search for lower electronic states (60 atoms): 14 s on one H100.", "ωB97M-V single point of a molecule in our DFT code, with a search for lower electronic states (60 atoms): 76 s on one H100.", "rev-vdW-DF2 single point of a molecule in our DFT code, with a search for lower electronic states (16 atoms): 68 s on 8 vCPUs (Intel Xeon).", "RPBE single point of a molecule in our DFT code, with a search for lower electronic states (16 atoms): 37 s on 8 vCPUs (Intel Xeon).", "HSE06-D3(BJ) single point of a molecule in our DFT code, with a search for lower electronic states (16 atoms): 90 s on 8 vCPUs (Intel Xeon).", "ωB97M-V single point of a molecule in our DFT code, with a search for lower electronic states (16 atoms): 195 s on 8 vCPUs (Intel Xeon).", "HSE06-D3(BJ) single point in our DFT code, with a search for lower electronic states (159 atoms): 14 s on one H200.", "ωB97M-V single point in our DFT code, with a search for lower electronic states (159 atoms): 23 s on one H200.", "rev-vdW-DF2 single points on 4 structures in our DFT code, with a search for lower electronic states (219 atoms): 973 s on 16 vCPUs (Intel Xeon).", "RPBE single points on 4 structures in our DFT code, with a search for lower electronic states (219 atoms): 159 s on 16 vCPUs (AMD EPYC).", "HSE06-D3(BJ) single points on 4 structures in our DFT code, with a search for lower electronic states (219 atoms): 61 s on one H100.", "ωB97M-V single points on 4 structures in our DFT code, with a search for lower electronic states (219 atoms): 141 s on one H100.", "r²SCAN+rVV10 force constants by finite differences in our DFT code, 6 runs (60 to 219 atoms): 534 to 3,888 s each on 16 vCPUs (AMD EPYC, Intel Xeon).", "r²SCAN+rVV10 force constants by finite differences in our DFT code (16 atoms): 507 s on 8 vCPUs (Intel Xeon)."]}